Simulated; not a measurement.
{"formula": "V3Al", "space_group": "P2_1/m", "property": "altermagnetism and spin splitting", "method": {"name": "r²SCAN", "program": "dft", "known_error": "Its classing of a given order agreed with a second analysis for all 137 antiferromagnets in our tests, so it is as sure as the calculated order and structure."}, "notes": ["In the calculated order, spins are opposed in all of the V3–V3 pairs at 2.67 Å and in none of the V2–V3 pairs at 2.70 Å. An element's sites are numbered as they come in the structure. The real crystal's pattern can be another.", "The remaining notes are on the crystal's structure and ground state.", "r²SCAN can give a metal moments that are too large, or that the real one lacks, and can choose the wrong order."], "caution": "The crystal's structure or ground state is in some doubt; see the notes after the results.", "values": {"is_altermagnet": false, "largest_spin_moment_within_a_sphere_μB": 1.03}, "structure": {"cell": {"a": 5.131, "b": 4.167, "c": 5.294, "beta": 100.99}, "sites": [["V", "2e", 0.121, 0.25, 0.1973], ["V", "2e", 0.1136, 0.25, 0.7126], ["V", "2e", 0.634, 0.25, 0.9326], ["Al", "2e", 0.6339, 0.25, 0.4266]], "relaxed_in": "r²SCAN", "starting_structure": "a calculated one from the Alexandria database"}, "ground_state": {"method": "r²SCAN", "program": "dft", "energy_above_hull_meV_per_atom": 111, "magnetic_order": "antiferromagnetic"}, "notes_on_the_results": {"notes": ["It isn't an altermagnet, since a translation takes one spin's atoms to the other's, which makes the two spins' bands the same at every k-point. None of the orders that were searched is one.", "The remaining notes are on the crystal's structure and ground state.", "The crystal lies 111 meV per atom above another structure of this formula, one from our own calculations in space group Fm-3m.", "Another structure of this formula, one from the Materials Project in space group Pm-3n, lies 15 meV per atom below the crystal."]}}